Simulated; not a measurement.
{"formula": "Ag3In", "space_group": "Pm-3m", "property": "Raman spectrum", "method": {"name": "harmonic modes at Γ, from force constants by perturbation theory in r²SCAN", "program": "The DFT code, with our own scripts for the modes and their symmetries", "known_error": "In our tests on 8 metals, half of 23 measured Raman lines were met within 2.1%, but three were 13 to 15% off."}, "notes": ["The k-points can move a metal's low modes far: in our tests a denser mesh raised one by half in one metal, and made a large imaginary one real in another.", "The remaining notes are on the crystal's structure and ground state.", "A real form can lie above another if it is made at high pressure or temperature. DFT can also misrank two forms, as r²SCAN puts rutile above anatase, and hcp Co above bcc."], "caution": "The crystal's structure or ground state is in some doubt; see the notes after the results.", "values": {"lines_allowed_by_symmetry": 0, "strongest_line_cm-1": null, "strongest_line_percent_of_area": null, "strongest_line_efficiency_1e-9_per_cm_per_sr": 0, "total_efficiency_1e-9_per_cm_per_sr": 0, "lines": [], "optical_modes_by_where_symmetry_allows_them": {"infrared": "2T1u", "neither Raman nor infrared": "T2u"}}, "structure": {"cell": {"a": 4.186}, "sites": [["Ag", "3c", 0, 0.5, 0.5], ["In", "1a", 0, 0, 0]], "relaxed_in": "r²SCAN", "starting_structure": "a measured one from the Crystallography Open Database"}, "ground_state": {"method": "r²SCAN", "program": "dft", "energy_above_hull_meV_per_atom": 13, "magnetic_order": "none"}, "notes_on_the_results": {"notes": ["There is no first-order Raman line. Weaker scattering by pairs of phonons isn't calculated.", "A separate calculation of its harmonic spectrum, by frozen waves, found no imaginary mode at its own wavevectors.", "The remaining notes are on the crystal's structure and ground state.", "The crystal lies 13 meV per atom above another structure of this formula, one built by analogy with a form of Au₃In, in space group Pmmn."]}, "run_times": {"this_property": ["r²SCAN DFPT Γ-point phonons with their ground state (4 atoms, 2,916 k-points): 2.6 min on 16 vCPUs (AMD EPYC)."]}}